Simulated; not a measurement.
{"step": "HCHO* → CH2* + O*", "covered_by": "C2H5*, 6 in the cell, or 5.9 a nm²", "face": "Ru(0001)", "about": "Part of a network of reactions for the thermal atomic layer deposition of Ru on itself. The slab was cut from the crystal at rev-vdW-DF2's lattice (a = 2.711, c = 4.276 Å), and is 6.4 Å thick, with its lowest 50% of atoms held. In rev-vdW-DF2's tests of this slab with Cl, CO and an adatom, a finer k-mesh than the energies' moved an energy of adsorption by up to 0.01 eV (0.5%), a wider cell (where the site was the same) by 0.01 eV (0.6%), and more held layers by 0.07 eV (3.3%), where the percentages are of those energies' mean size.", "method": "Plane-wave PAW DFT in our DFT code. rev-vdW-DF2 made the structures and vibrations, from starts that learned potentials proposed, and r²SCAN+rVV10, optB88-vdW and RPBE are single points on those structures. optB88-vdW is close kin to rev-vdW-DF2, so their agreement shows little. RPBE has no dispersion, so it binds large fragments too weakly, to the slab and to each other. A star marks what is adsorbed. Energies are electronic, with no zero-point energy unless they say so. PET-MAD ran with D3 dispersion. The slab is Ru64, with its lowest 32 atoms held, in a cell of 1.02 nm² by 25 Å, with a dipole correction. Its k-mesh is 2×2 shifted for structures and 3×3 shifted for energies, which are extrapolated from a Gaussian smearing of 0.2 eV. Each energy had a search for lower electronic states. rev-vdW-DF2's also tested for a magnet, and the other methods have spin only where it found one. In a bond or a structure the slab's atoms are marked (s) and the layer's (l), and z is from the slab's highest atom under the layer alone. Atoms count as bonded within 1.22 times the sum of their covalent radii plus 0.1 Å, and hollows of different stacking aren't told apart. Wavenumbers are with the slab held still, so by the reduced mass the stretch of a bond to one of its atoms is too low, by up to about half where that atom is much the lighter. The layer is held still too, so the stretch of a heavy atom's bond to one of its light atoms can be several times too low. The layer's copies are spectators, and whatever the equation names is added to them. Every structure has that same count, which stay whole on the slab but are arranged anew, and its energy is taken against the layer alone, as its own search arranged it, which needn't be the lowest way. What is added can squeeze the spectators into the rest of a small cell, which can cost more than on a wide face at this coverage. Only a metal atom that is added, bare or in a complex, may bond to spectators, and not if one of its ligands is their like. Any other bond to one counts as another species, and so as another step. Whether such a layer would form, or last at a process's temperature, isn't tested here. Each reactant and product is at its lowest found, in a cell of its own with the whole layer.", "the_layer_alone_in_rev-vdW-DF2": {"copies_by_their_bonds": {"C to 3 Ru; H to 1 Ru": 2, "C to 1 Ru": 2, "C to 3 Ru; H to 1 Ru (×2)": 1, "C to 2 Ru; H to 1 Ru": 1}}, "search": "The learned potential PET-MAD began 18 scans and 40 guesses with the bonds half made, tried tops in 112 further arrangements of the spectators, and refined the lowest. DFT tried 3 of its lowest paths, and a lower one may exist. Moves between sites, of the spectators too, are taken to be faster than the step.", "known_errors": ["Against 15 barriers of small molecules on Ru, Rh, Ir and NiAl, derived from measurements (three are those of functionals that match molecular beams, one of them RPBE), the mean absolute error was 0.41 eV (46% of the mean size) in rev-vdW-DF2, 0.50 (55%) in r²SCAN+rVV10, 0.35 (39%) in optB88-vdW and 0.16 (18%) in RPBE. On average rev-vdW-DF2 put the 7 from the gas 0.56 eV (77%) too low, the 5 splittings on the surface 0.29 eV (31%) too low and the 3 recombinations 0.28 eV (22%) too high. In rev-vdW-DF2, 29 differences between them of over 0.2 eV (0.87 on average) were 58% off, and 86% had the right sign. So rev-vdW-DF2 missed our pass mark (0.2 eV and 25%, with differences under 50% off and 85% right in sign). RPBE met it. Trends between faces are barely tested. No measured case had a halogen, a precursor or a large ligand, or was on Mo or a silicide.", "That check is of clean faces. Among spectators only two values were checked, water's binding among O on Ru and CO's barrier to burning among O on Rh (with 0.44 of a layer, against the measured 0.5), and the mean absolute error was 0.18 eV (20% of the mean size) in rev-vdW-DF2, 0.33 (37%) in r²SCAN+rVV10, 0.18 (21%) in optB88-vdW and 0.27 (30%) in RPBE. These are too few for a pass.", "A lower arrangement may exist. A fragment that is no step's reactant has seldom had such a start.", "Of 161 random states and tops on covered faces, a search twice as long from another seed found one lower by over 0.1 eV for 29 (18%), by 1.12 eV at most, and only a higher one for 25. It found one for 1 of the 2 that had none.", "In 14 random cases with no spin in the narrower cells, VASP's r²SCAN+rVV10 gave the saddles' heights over their two ends within 0.008 eV of this program's on average (1.0% of their mean size), and 0.04 eV at worst."], "outcome": "The top is a saddle that was converged on DFT's forces, with a negative curvature along its mode. DFT relaxations from its two sides gave the structures before and after it. Those could stop at 0.05 eV/Å, so either may be a shelf and no true minimum.", "top_above_the_reactants_eV": {"covered": {"rev-vdW-DF2": 0.91, "r²SCAN+rVV10": 0.94, "optB88-vdW": 0.89, "RPBE": 0.96, "range": "0.07 eV, 8% of their mean size (0.05 eV without RPBE)"}, "clean": {"rev-vdW-DF2": 0.83, "r²SCAN+rVV10": 0.89, "optB88-vdW": 0.82, "RPBE": 0.85}}, "top_above_the_free_molecule_eV": {"covered": {"rev-vdW-DF2": 0.09, "r²SCAN+rVV10": 0.01, "optB88-vdW": 0.04, "RPBE": 1.1, "range": "1.09 eV, 352% of their mean size (0.08 eV without RPBE)", "signs": "too near zero to tell"}, "clean": {"rev-vdW-DF2": -0.56, "r²SCAN+rVV10": -0.72, "optB88-vdW": -0.54, "RPBE": 0.26}}, "top_above_the_products_eV": {"covered": {"rev-vdW-DF2": 1.98, "r²SCAN+rVV10": 2.22, "optB88-vdW": 1.81, "RPBE": 1.95, "range": "0.41 eV, 21% of their mean size (0.41 eV without RPBE)"}, "clean": {"rev-vdW-DF2": 2.01, "r²SCAN+rVV10": 2.24, "optB88-vdW": 1.9, "RPBE": 1.87}}, "reaction_energy_eV": {"covered": {"rev-vdW-DF2": -1.08, "r²SCAN+rVV10": -1.27, "optB88-vdW": -0.93, "RPBE": -0.99, "range": "0.34 eV, 32% of their mean size (0.34 eV without RPBE)", "signs": "agree"}, "clean": {"rev-vdW-DF2": -1.17, "r²SCAN+rVV10": -1.35, "optB88-vdW": -1.08, "RPBE": -1.02}}, "rise_of_the_top_from_the_clean_face_eV": {"rev-vdW-DF2": 0.64, "r²SCAN+rVV10": 0.73, "optB88-vdW": 0.58, "RPBE": 0.84, "range": "0.26 eV, 37% of their mean size (0.15 eV without RPBE)", "signs": "agree"}, "rates": {"about": "By transition-state theory, at kT/h over the highest in free energy of the top and the two sides, with no tunnelling, diffusion or count of equivalent paths. Where two fragments meet, a constant is per site, and is to be multiplied by both coverages. The adsorbate's atoms vibrate harmonically on a rigid slab, with imaginary modes and those under 50 cm⁻¹ raised to that, which understates the entropy of what is loosely bound. They leave out the layer's own vibrations and the entropy of its arrangements.", "°C": [200, 300, 400], "forward": {"rev-vdW-DF2_zero_point_change_to_the_top_eV": -0.08, "rev-vdW-DF2_prefactor_over_the_top_at_300_°C_per_s": "1.1e+13", "log10_rate_constant_per_s": {"rev-vdW-DF2": [4.2, 5.8, 6.9], "r²SCAN+rVV10": [3.8, 5.5, 6.7], "optB88-vdW": [4.4, 6.0, 7.1], "RPBE": [3.6, 5.3, 6.5], "range": [0.8, 0.7, 0.6], "range_without_RPBE": [0.6, 0.5, 0.4]}}, "backward": {"rev-vdW-DF2_zero_point_change_to_the_top_eV": 0.03, "rev-vdW-DF2_prefactor_over_the_top_at_300_°C_per_s": "2.0e+13", "log10_rate_constant_per_s": {"rev-vdW-DF2": [-8.2, -4.4, -1.7], "r²SCAN+rVV10": [-10.7, -6.4, -3.5], "optB88-vdW": [-6.4, -2.9, -0.5], "RPBE": [-7.8, -4.1, -1.4], "range": [4.3, 3.5, 3.0], "range_without_RPBE": [4.3, 3.5, 3.0]}}, "from_the_gas": {"about": "Of an ideal gas that is trapped at every collision, and then either leaves or takes this step, on 15 sites a nm². It assumes a free way to where the path begins, which may be a ready hole in the layer, so the real chance may be orders of magnitude lower.", "collisions_per_site_and_s_at_10_Pa": [15000.0, 13000.0, 12000.0], "log10_chance_per_collision_if_the_way_in_is_free": {"rev-vdW-DF2": [-5.4, -5.2, -4.9], "r²SCAN+rVV10": [-4.6, -4.5, -4.4], "optB88-vdW": [-4.9, -4.7, -4.6], "RPBE": [-16.2, -14.1, -12.5], "range": [11.6, 9.6, 8.1], "range_without_RPBE": [0.8, 0.7, 0.5]}}}, "in_rev-vdW-DF2": {"apart": {"HCHO*": "C to 1 Ru; O to 2 Ru", "CH2*": "C to 3 Ru; H to 1 Ru", "O*": "O to 3 Ru"}, "along_the_path": {"before": {"eV_against_the_top_on_the_structures_mesh": -0.92, "parting_C1–O4_Å": 1.42, "bonded": "C to 1 Ru; O to 2 Ru"}, "top": {"eV_against_the_top_on_the_structures_mesh": 0.0, "parting_C1–O4_Å": 1.94, "bonded": "C to 1 Ru; O to 3 Ru"}, "after": {"eV_against_the_top_on_the_structures_mesh": -1.39, "parting_C1–O4_Å": 3.04, "bonded": "C to 3 Ru; O to 3 Ru"}}, "at_the_top": {"bonds_to_the_slab_Å": {"C1–Ru(s)": [2.0], "O4–Ru(s)": [2.06, 2.07, 2.39]}, "own_bonds_Å": {"C1–H2": 1.1, "C1–H3": 1.09}, "bader_charge_e": -0.92, "bader_charges_e": {"C1": -0.14, "H2": 0.03, "H3": 0.03, "O4": -0.85}, "work_function_eV": {"the_layer_alone": 3.65, "with_it": 3.89}, "wavenumbers_cm-1": "503i 175 253 292 452 529 637 713 966 1328 2979 3067", "to_the_nearest_spectators_Å": ["H2–H(l) 1.81", "H3–H(l) 2.05", "H3–H(l) 2.15"], "structure_Å": "C1 0.00 0.00 1.84; H2 0.42 -0.76 2.52; H3 -0.54 0.77 2.40; O4 -1.56 -1.07 1.42; Ru(s) 0.78 0.28 0.02; Ru(s) -3.28 -2.04 0.07; Ru(s) -0.55 -2.03 -0.11; Ru(s) -1.86 0.33 -0.07; H(l) 0.50 -2.53 2.15; H(l) -0.98 2.60 3.22; H(l) -2.64 0.86 2.85"}}, "notes": ["In RPBE the reactant lies above the free molecule at this structure, so barriers and rates from that state mean little there."], "doubts": ["The barrier to getting through the layer from the gas has no estimate here, and may be what limits this step."], "run_times": ["a search for a fragment's layers with the learned potential PET-MAD (141 atoms): 2,943 s on 16 vCPUs (AMD EPYC).", "anneals by molecular dynamics, and relaxations with a learned potential, and not DFT (106 atoms): 96 s on one shared H100.", "relaxations with a learned potential, and not DFT (106 atoms): 2 s on one shared H100.", "rev-vdW-DF2 relaxation of a slab in our DFT code, 4 runs (106 atoms): 75 to 113 s each on 16 vCPUs (AMD EPYC).", "rev-vdW-DF2 single point on a slab in our DFT code, with a search for lower electronic states, 3 runs (106 to 110 atoms): 28 to 298 s each on 16 vCPUs (AMD EPYC).", "a search for a fragment's poses with the learned potential PET-MAD (68 atoms): 86 s on 16 vCPUs (AMD EPYC).", "a search for a step's saddles with the learned potential PET-MAD, 2 runs (68 to 110 atoms): 395 to 2,335 s each on 16 vCPUs (AMD EPYC, Intel Xeon).", "a search for a fragment's poses among spectators with the learned potential PET-MAD (110 atoms): 648 s on 16 vCPUs (AMD EPYC).", "rev-vdW-DF2 search for a saddle and its ends in our DFT code, with the learned potential PET-MAD choosing the steps (110 atoms): 1,506 s on 16 vCPUs (Intel Xeon).", "r²SCAN+rVV10 single point on a slab in our DFT code, with a search for lower electronic states, 2 runs (106 to 110 atoms): 183 to 261 s each on 16 vCPUs (AMD EPYC, Intel Xeon).", "optB88-vdW single point on a slab in our DFT code, with a search for lower electronic states, 2 runs (106 to 110 atoms): 52 to 105 s each on 16 vCPUs (AMD EPYC, Intel Xeon).", "RPBE single point on a slab in our DFT code, with a search for lower electronic states, 2 runs (106 to 110 atoms): 40 to 45 s each on 16 vCPUs (AMD EPYC, Intel Xeon).", "rev-vdW-DF2 force constants of an adsorbate by finite differences in our DFT code (110 atoms): 327 s on 16 vCPUs (AMD EPYC)."]}